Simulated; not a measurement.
{"formula": "CuGaCr4Se8", "space_group": "F-43m", "property": "lattice thermal conductivity", "of": {"temperature_K": 300}, "method": {"name": "the phonons' Boltzmann equation with three-phonon, four-phonon and isotope scattering but none by electrons or spins, and wave-like tunnelling between branches, on forces from r²SCAN", "program": "The DFT code, phono3py 4.13 and FourPhonon 1.3, with our own scripts for the force constants", "known_error": "In our test of r²SCAN near 300 K on 44 crystals that are bonded in three dimensions, it lay typically 13% above single crystals' measured values and 50% above polycrystals', and one in ten was off by a factor of 2. None of those was a metal or a magnet, or held hydrogen."}, "notes": ["The conductivity is a mean over directions, for the perfect lattice as it is at 0 K, whether or not that survives to this temperature.", "The force constants were fitted to the forces in 56 randomly displaced supercells, without the long-range forces of Born charges, which need a gap.", "The forces are those of the ferromagnetic state that was calculated, at 0 K. Heat that the spins carry is left out, and so is their scattering of phonons. That scattering would lower the lattice's part, above all where the spins are disordered.", "In r²SCAN the crystal has no gap, or one of under 0.1 eV. Heat that electrons carry, which is most of a good metal's, is left out, and so is their scattering of phonons. In our test, InAs, InSb and black phosphorus, whose calculated gaps are under 0.1 eV, came within 13% of their measured conductivities. Cu, TiC and θ-TaN came within 15% of the lattice's part in published calculations that have that scattering, but W was 4 times as high. Al was about 2 to 3.5 times as high as published even without it. TiN, HfN, TaC and NbC, which were checked for their high values, were 4 to 9 times as high as published lattice parts.", "The strongest bonds set the cubic forces' share, which says little of a loosely held atom.", "The carriers' medians are weighted by the heat that each mode carries, and that of the free path needn't be the product of the other two. These medians follow whichever modes still carry the heat, so more scattering can raise them.", "Branches are counted from the lowest at each wavevector.", "The phonons' mesh has 729 wavevectors, and a listed mode's share of the heat is that of all its equivalent wavevectors together. The modes nearest Γ also stand for the longer waves that the mesh misses, so their shares, and those of the lowest frequencies, depend on the mesh.", "Tunnelling between branches is in the conductivity, and is left out of the shares of the heat and of the medians.", "The crystal is taken as perfectly ordered, and any mixing of its elements on one kind of site, as in a solid solution, would usually lower the conductivity, and greatly if their masses differ widely.", "An element's sites are numbered in the order in which the structure lists them.", "The heat capacity and the diffusivity too are the vibrations' alone.", "The supercells' electrons are smeared by 0.2 eV, which weakens any anomaly that comes from the Fermi surface.", "Wavevectors q are in the reciprocal axes of the conventional cell.", "The remaining notes are on the crystal's structure and ground state.", "r²SCAN can give a metal moments that are too large, or that the real one lacks, and can choose the wrong order."], "caution": "The crystal's structure or ground state is in some doubt; see the notes after the results.", "structure": {"cell": {"a": 10.495}, "sites": [["Cu", "4a", 0, 0, 0], ["Ga", "4c", 0.25, 0.25, 0.25], ["Cr", "16e", 0.629, 0.629, 0.629], ["Se", "16e", 0.3839, 0.3839, 0.3839], ["Se", "16e", 0.8672, 0.8672, 0.8672]], "relaxed_in": "r²SCAN", "starting_structure": "a calculated one from the Materials Project"}, "values": {"conductivity_W_per_m_K": 10, "isotopically_pure_conductivity_W_per_m_K": 10, "conductivity_in_100_nm_grains_W_per_m_K": 4.8, "frequency_below_which_heat_is_carried_in_100_nm_grains_cm-1": {"50%": 63, "90%": 127}, "percent_of_heat_by_the_lowest_three_branches_in_100_nm_grains": 72, "lattice_thermal_diffusivity_mm2_per_s": 5.4, "isochoric_heat_capacity_MJ_per_m3_K": 1.87, "heat_carriers": {"median_free_path_nm": 110, "median_speed_km_per_s": 2.4, "median_lifetime_ps": 34, "percent_of_heat_capacity_that_carries_half_the_heat": 0.84}, "frequency_below_which_heat_is_carried_cm-1": {"50%": 48, "90%": 108}, "percent_of_heat_by_frequency_cm-1": {"0 to 20": 19, "20 to 40": 22, "40 to 60": 29, "60 to 80": 15, "80 to 100": 5, "100 to 120": 4, "120 to 140": 4, "over 140": 3}, "percent_of_heat_by_branch": {"1": 29, "2": 34, "3": 22, "4": 1, "5": 1, "6": 1, "7 to 42": 11}, "modes_that_carry_the_most_heat": [{"branch": 2, "at": "q = (2/9, 0, 0)", "equivalent_wavevectors": 6, "frequency_cm-1": 20, "speed_km_per_s": 2.7, "lifetime_ps": 370, "percent_of_heat": 5.5}, {"branch": 1, "at": "q = (2/9, 0, 0)", "equivalent_wavevectors": 6, "frequency_cm-1": 20, "speed_km_per_s": 2.7, "lifetime_ps": 370, "percent_of_heat": 5.5}, {"branch": 3, "at": "q = (1/9, 1/9, 1/9)", "equivalent_wavevectors": 8, "frequency_cm-1": 30, "speed_km_per_s": 4.9, "lifetime_ps": 76, "percent_of_heat": 5.2}, {"branch": 2, "at": "q = (1/9, 1/9, 1/9)", "equivalent_wavevectors": 8, "frequency_cm-1": 15, "speed_km_per_s": 2.4, "lifetime_ps": 230, "percent_of_heat": 3.9}, {"branch": 1, "at": "q = (1/9, 1/9, 1/9)", "equivalent_wavevectors": 8, "frequency_cm-1": 15, "speed_km_per_s": 2.4, "lifetime_ps": 230, "percent_of_heat": 3.9}, {"branch": 3, "at": "q = (1/3, 1/9, 1/9)", "equivalent_wavevectors": 24, "frequency_cm-1": 55, "speed_km_per_s": 4.4, "lifetime_ps": 32, "percent_of_heat": 3.8}, {"branch": 2, "at": "q = (1/3, 1/9, 1/9)", "equivalent_wavevectors": 24, "frequency_cm-1": 31, "speed_km_per_s": 2.5, "lifetime_ps": 72, "percent_of_heat": 2.8}, {"branch": 3, "at": "q = (2/9, 0, 0)", "equivalent_wavevectors": 6, "frequency_cm-1": 32, "speed_km_per_s": 4.5, "lifetime_ps": 66, "percent_of_heat": 2.7}], "heat_capacity_weighted_anharmonic_linewidth_percent_of_frequency": 0.78, "cubic_forces_at_classical_thermal_displacements_percent_of_harmonic": 17, "four_phonon_percent_of_heat_carrying_phonons_scattering": 6, "tunnelling_percent_of_conductivity": 2}, "ground_state": {"method": "r²SCAN", "program": "dft", "energy_above_hull_meV_per_atom": 0, "magnetic_order": "ferromagnetic", "kind_of_order_is_decided_in_this_method": false}, "notes_on_the_results": {"notes": ["The conductivity would be 6% higher without four-phonon scattering, and 1% lower in the relaxation-time approximation.", "Our own correction for the longest sound waves, which phono3py's mesh samples poorly, gives 13% of the conductivity.", "The grains' walls are taken to scatter every phonon. The conductivity in grains includes 0.22 W/(m K) of tunnelling, which was calculated again with the walls' scattering added to the modes' widths.", "By the fitted force constants, the lowest optical mode at Γ is 99 cm⁻¹, with 71% of its kinetic energy on Se (43% on Se2 and 28% on Se1) and 29% on Cr; and the lowest mode of the waves that double the cell, at L, is 55 cm⁻¹, moving the atoms mostly across the wavevector, with 68% of its kinetic energy on Se (37% on Se2 and 30% on Se1) and 23% on Cr. A mode can be low because its atoms are heavy, so these shares needn't show which atom is held most loosely.", "A separate calculation of its harmonic spectrum, by frozen waves, found no imaginary mode at its own wavevectors.", "The remaining notes are on the crystal's structure and ground state.", "The magnetic order is undecided, since the lowest states are too close to rank with confidence.", "The gap depends on the order: in r²SCAN and on the same k-points, another state, with opposed spins and no net moment, has a gap of 0.59 eV.", "The ground state's bands, in r²SCAN, touch or overlap only slightly, and that functional can close a real gap."]}, "run_times": {"this_property": ["Drawing of randomly displaced supercells: 1 s on 4 vCPUs (AMD EPYC).", "r²SCAN single point, 60 runs (spin-polarised): from 67 s (42 atoms, 24 k-points) to 3.1 min (70 atoms, 16 k-points) on 16 vCPUs (AMD EPYC), summing to 2.0 h.", "phono3py and FourPhonon, phonon Boltzmann transport with three-phonon scattering and randomly sampled four-phonon processes, after a fit of force constants to given forces (14 atoms, 729 three-phonon q-points): 2.2 min on 16 vCPUs (AMD EPYC).", "Together these used 32 vCPU-hours."]}}